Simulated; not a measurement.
{"formula": "TlMgUBr6", "space_group": "P-31c", "property": "Bader charges", "method": {"name": "r²SCAN+U (U = 1 eV on uranium), with Bader's analysis of the density", "program": "our DFT code", "known_error": "In our tests on over 100 crystals, our DFT code's and VASP's mean charges of an element differed by 0.01 e in the median, and by about 0.3 e at most, in perchlorates, where our DFT code's match a calculation with all the electrons."}, "notes": ["A Bader charge is not an oxidation state: in a salt it's usually smaller, and in an alloy it also counts how the atoms share the space.", "Our own script averages the atoms' charges, and gives any maximum of the density on a bond between two like atoms of a non-metal or metalloid to those atoms.", "The values leave out spin–orbit coupling.", "The remaining notes are on the crystal's structure and ground state.", "The ground state's moments on uranium are the spins alone, without the orbital moments that spin–orbit coupling brings. The real moments on uranium, and their order, may be quite different, or they may vanish.", "In our tests on UO₂, CeO₂ and CeF₃, the gap in r²SCAN+U was about 1 to 3 eV too narrow (against the measured gaps in Chen and Kaltsoyannis, J. Phys. Chem. C 126, 11426, 2022; Lukens et al., Chemical Science, 2023; and Itoh et al., Journal of Luminescence, 2009).", "With spin–orbit coupling a gap in r²SCAN+U is usually too narrow, so it needn't be nearer the real one than the gap without.", "r²SCAN+U can choose the wrong magnetic order, or give one to a crystal that really has none."], "caution": "The crystal's structure or ground state is in some doubt; see the notes after the results.", "values": {"mean_charges_e": {"Tl": 0.75, "Mg": 1.72, "U": 2.03, "Br": -0.75}, "mean_basin_volumes_Å3": {"Tl": 34.7, "Mg": 6.1, "U": 23.1, "Br": 42.1}}, "structure": {"cell": {"a": 7.302, "c": 14.208}, "sites": [["Tl", "2b", 0, 0, 0], ["Mg", "2c", "1/3", "2/3", 0.25], ["U", "2d", "2/3", "1/3", 0.25], ["Br", "12i", 0.0241, 0.3803, 0.1379]], "relaxed_in": "r²SCAN+U (U = 1 eV on uranium)", "starting_structure": "a calculated one from the Alexandria database"}, "ground_state": {"method": "r²SCAN+U", "program": "our DFT code", "energy_above_hull_meV_per_atom": 43, "magnetic_order": "ferromagnetic", "kind_of_order_is_decided_in_this_method": false}, "notes_on_the_results": {"notes": ["The basins leave out 3% of the cell, where the density is under 0.001 electrons per bohr³.", "The remaining notes are on the crystal's structure and ground state.", "The magnetic order is undecided, since the lowest states are too close to rank with confidence. The spins lie 7.3 Å or more apart and hardly couple, so they would be paramagnetic at all but the lowest temperatures.", "The gap depends on the order: in r²SCAN+U and on the same k-points, another state, with opposed spins and no net moment, has a gap that is 0.09 eV wider."]}, "run_times": {"this_property": ["Our DFT code, r²SCAN+U single point with Bader charges (18 atoms, 75 k-points, spin-polarised): 23 s on 16 vCPUs (AMD EPYC)."]}}